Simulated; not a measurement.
{"formula": "C14H8Br2", "space_group": "C2/c", "property": "spin–orbit splittings at the band edges", "method": {"name": "r²SCAN with spin–orbit coupling", "program": "dft", "known_error": "In our tests on 11 semiconductors with no atom heavier than tellurium, r²SCAN's split-off energies were typically 5% under the measured ones (in Carrier and Wei, arXiv:cond-mat/0403409), while its gaps are usually too narrow, and its spin splittings have had only one test against measurement (Sakano et al., arXiv:1205.3005)."}, "notes": ["The bands, and so the gap, were made self-consistent with spin–orbit coupling, with no atom moved.", "The crystal has an inversion, which with time reversal keeps every level twofold, so no band's spins are split.", "Coordinates of k are in the reciprocal axes of the conventional cell.", "The remaining notes are on the crystal's structure and ground state.", "In a crystal of molecules, the gap in r²SCAN+rVV10 was typically 35 to 45% narrower than by G₀W₀ in our tests."], "structure": {"cell": {"a": 17.744, "b": 9.017, "c": 7.087, "beta": 111.96}, "sites": [["C", "8f", 0.0395, 0.2103, 0.3161], ["C", "8f", 0.0417, 0.0613, 0.8206], ["C", "8f", 0.0831, 0.0752, 0.389], ["C", "8f", 0.0842, 0.194, 0.8951], ["C", "8f", 0.1649, 0.0728, 0.5246], ["C", "8f", 0.1638, 0.1936, 0.029], ["C", "8f", 0.2046, 0.059, 0.0936], ["H", "8f", 0.0538, 0.2994, 0.8478], ["H", "8f", 0.1965, 0.1768, 0.5746], ["H", "8f", 0.1948, 0.2976, 0.0845], ["H", "8f", 0.2326, 0.4413, 0.8017], ["Br", "8f", 0.0947, 0.3916, 0.4104]], "relaxed_in": "r²SCAN+rVV10", "starting_structure": "a measured one from the Crystallography Open Database"}, "values": {"r²SCAN_gap_without_the_coupling_eV": 2.95, "r²SCAN_gap_with_the_coupling_eV": 2.95, "valence_top_at": "near k = (0.17, 0, −0.33)", "conduction_bottom_at": "near k = (0.03, 0.31, −0.04)", "valence_spin_splitting_meV": 0, "valence_spin_splitting_coefficient_α_eV_Å": 0, "conduction_spin_splitting_meV": 0, "conduction_spin_splitting_coefficient_α_eV_Å": 0}, "ground_state": {"method": "r²SCAN+rVV10", "program": "dft", "energy_above_hull_meV_per_atom": 164, "magnetic_order": "none"}, "notes_on_the_results": {"notes": ["Without the coupling, neither edge is a threefold level that lies clear of the other bands, so no split-off energy is given."]}, "run_times": {"this_property": ["r²SCAN single point, 2 runs (48 atoms): 8 s (24 k-points) and 13 s (80 k-points) on 16 vCPUs (Intel Xeon).", "r²SCAN single point with band energies, 3 runs (48 atoms, 24 k-points): from 9 s (bands at 29 k-points) to 24 s (bands at 20 k-points) on 16 vCPUs (Intel Xeon), summing to 51 s.", "r²SCAN+SOC single point with band energies (48 atoms, 24 k-points, with a search for the band edges over many further k-points): 29 s on 16 vCPUs (Intel Xeon).", "Together these used 27 vCPU-minutes."]}}